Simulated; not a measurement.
{"formula": "CaVSb3", "space_group": "Pbcm", "property": "electric field gradients and quadrupole couplings", "method": {"name": "r²SCAN+rVV10", "program": "dft", "known_error": "In our tests on 74 crystals, none a known magnet or with a U, 83 quadrupole couplings lay typically 10% from the measured ones, but small ones can be far off, and in four salts with nearly degenerate d orbitals Fe's Mössbauer splittings were mostly 1.6 to 3 times too large."}, "notes": ["The gradients are for atoms at rest. Vzz is the tensor's principal value of largest size. A coupling is the size of eQVzz/h, for the isotope's tabulated quadrupole moment Q (Stone, IAEA, INDC(NDS)-0833, 2021). A site's number counts its element's sites in the structure's order.", "Spin–orbit coupling is left out, which can move the gradients at and beside Sb. In our tests it moved some heavy elements' by next to nothing, and Bi's in Bi₂Se₃ by over half.", "The gradients are those of the magnetic state, whose order, uneven filling of the orbitals or slight distortion can give a site a gradient or an asymmetry that the structure's symmetry forbids. Where it makes a site's atoms differ, the largest is given. An NQR line leaves out the hyperfine field of that order, which would split it.", "The remaining notes are on the crystal's structure and ground state.", "r²SCAN+rVV10 can give a metal moments that are too large, or that the real one lacks, and can choose the wrong order."], "caution": "Some of these results are doubtful; see the notes after them.", "structure": {"cell": {"a": 13.317, "b": 6.04, "c": 6.26}, "sites": [["Ca", "4d", 0.188, 0.0038, 0.25], ["V", "4c", 0.5897, 0.25, 0], ["Sb", "4c", 0.9954, 0.25, 0], ["Sb", "4d", 0.2841, 0.4917, 0.25], ["Sb", "4d", 0.4302, 0.1234, 0.25]], "relaxed_in": "r²SCAN+rVV10", "starting_structure": "a calculated one from the Alexandria database"}, "values": {"sites": {"Ca": {"Vzz_1e21_V_per_m2": -0.66, "asymmetry": 0.06, "isotope": "43Ca", "quadrupole_coupling_size_MHz": 0.654, "highest_NQR_line_MHz": 0.14}, "V": {"Vzz_1e21_V_per_m2": 1.22, "asymmetry": 0.08, "isotope": "51V", "quadrupole_coupling_size_MHz": 1.53, "highest_NQR_line_MHz": 0.328}, "Sb1": {"Vzz_1e21_V_per_m2": -42.2, "asymmetry": 0.04, "Vzz_axis": "along a", "isotope": "121Sb", "quadrupole_coupling_size_MHz": 554, "highest_NQR_line_MHz": 166}, "Sb2": {"Vzz_1e21_V_per_m2": 31.2, "asymmetry": 0.5, "Vzz_axis": "towards a neighbouring Sb", "isotope": "121Sb", "quadrupole_coupling_size_MHz": 409, "highest_NQR_line_MHz": 118}, "Sb3": {"Vzz_1e21_V_per_m2": 18.9, "asymmetry": 0.79, "Vzz_axis": "towards a neighbouring Sb", "isotope": "121Sb", "quadrupole_coupling_size_MHz": 249, "highest_NQR_line_MHz": 68.1}}}, "ground_state": {"method": "r²SCAN+rVV10", "program": "dft", "energy_above_hull_meV_per_atom": 12, "magnetic_order": "antiferromagnetic"}, "notes_on_the_results": {"notes": ["By Löwdin's projections, Sb1's p orbital along the axis of Vzz holds 1.49 electrons, and the two across it 1.00 each on average; Sb2's p orbital along the axis of Vzz holds 1.04 electrons, and the two across it 1.37 each on average; Sb3's p orbital along the axis of Vzz holds 1.04 electrons, and the two across it 1.26 each on average. These counts move charge from anions to cations, so they compare only between sites with like neighbours, and to about 0.03 electron. In our tests such counts followed large changes of a gradient, but not always those of about 10%.", "At Ca and V, a coarser mesh of k-points may change the gradient by up to a quarter, or by 0.04 × 10²¹ V/m² where it is small."]}, "run_times": {"this_property": ["r²SCAN+rVV10 single point with electric field gradients, 2 runs (20 atoms, spin-polarised): 87 s (180 k-points) and 2.3 min (384 k-points) on 16 vCPUs (AMD EPYC).", "r²SCAN+rVV10 single point (20 atoms, 180 k-points, spin-polarised): 2.4 min on 16 vCPUs (AMD EPYC).", "Together these used 97 vCPU-minutes."]}}